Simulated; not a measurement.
{"formula": "RbK2UF6", "space_group": "R3", "property": "refractive index and optical absorption", "method": {"name": "r²SCAN+U by independent particles, moved to HSE06's gap, without excitons, local fields, phonons or spin–orbit coupling", "program": "dft", "known_error": "We have no test on magnets, and in our tests on 54 other crystals with direct gaps over 1.2 eV, it missed the refractive index measured below the gap by 3% on average."}, "notes": ["In a magnet one shift for all transitions is crude, and those within an ion's own shell, which colour many such crystals, are missing. With uranium, spin–orbit coupling could lower the edge by anything from almost nothing to about 1.2 eV, and no value from this spectrum is corrected for that. If p, d or f levels of uranium form a band edge, spin–orbit coupling mixes them, which can brighten a weak or forbidden transition, though not one that parity forbids, and can shrink the spread between polarisations. r²SCAN+U misplaces the f levels of uranium, so the transitions from or to them are unreliable.", "Spin–orbit coupling, which is left out, splits a partly filled f shell, and may change the gap and this spectrum markedly.", "The onsets share the error of HSE06's gap. We have no test on such magnets, and in our tests on four magnetic dioxides of actinides HSE06 missed the measured gap by 0.3 eV on average.", "The remaining notes are on the crystal's structure and ground state.", "The ground state's moments on uranium are the spins alone, without the orbital moments that spin–orbit coupling brings. The real moments on uranium, and their order, may be quite different, or they may vanish.", "In our tests on UO₂, CeO₂ and CeF₃, the gap in r²SCAN+U was about 1 to 3 eV too narrow (against the measured gaps in Chen and Kaltsoyannis, J. Phys. Chem. C 126, 11426, 2022; Lukens et al., Chemical Science, 2023; and Itoh et al., Journal of Luminescence, 2009).", "With spin–orbit coupling a gap in r²SCAN+U is usually too narrow, so it needn't be nearer the real one than the gap without.", "r²SCAN+U can choose the wrong magnetic order, or give one to a crystal that really has none."], "caution": "Some of these results are doubtful; see the notes after them.", "structure": {"cell": {"a": 6.631, "c": 16.923}, "sites": [["Rb", "3a", 0, 0, 0], ["K", "3a", 0, 0, 0.2175], ["K", "3a", 0, 0, 0.7261], ["U", "3a", 0, 0, 0.5095], ["F", "9b", 0.0398, 0.3324, 0.1151], ["F", "9b", 0.078, 0.6769, 0.2683]], "relaxed_in": "r²SCAN+U (U = 1 eV on uranium)", "starting_structure": "a calculated one from the Alexandria database"}, "values": {"refractive_index_at_long_wavelengths": 1.46, "electronic_permittivity": 2.12, "refractive_index_at_589_nm": 1.48, "refractive_index_at_589_nm_by_polarisation": {"across c": 1.48, "along c": 1.47}, "birefringence_at_long_wavelengths": 0.003, "birefringence_at_589_nm": 0.007, "abbe_number": null, "onset_of_direct_absorption_at_1_per_μm_eV": 3.34, "onset_above_band_gap_eV": 1.77, "onset_of_direct_absorption_at_10_per_μm_eV": 3.85, "direct_absorption_at_589_nm_per_μm": 0.24, "efficiency_of_an_ideal_solar_cell_0.5_μm_thick_by_direct_absorption_percent": 6.3}, "ground_state": {"method": "r²SCAN+U", "program": "dft", "energy_above_hull_meV_per_atom": 57, "magnetic_order": "ferromagnetic", "kind_of_order_is_decided_in_this_method": false}, "notes_on_the_results": {"notes": ["Every transition is moved up by 0.71 eV, which makes the least direct gap 1.59 eV, as in HSE06. That is also its band gap, to within 0.02 eV.", "The transition across r²SCAN+U's least direct gap, at Γ, is forbidden or nearly so: its Kane energy 2|p|²/m is under 0.01 eV. No transition at that point up to 3.0 eV higher has a mean Kane energy of 1 eV.", "Direct absorption that is under 1 per μm, but can still matter in a thick piece, begins at the least direct gap of 1.59 eV.", "Some polarisation reaches 1 per μm at 3.32 eV, and at 3.43 eV all of them do, a spread of 0.11 eV. By axis, it is first reached at 3.32 eV across c and 3.43 eV along c.", "Up to 9 eV, the mean ε₂, smoothed by 0.1 eV, has a peak of 0.72 at 3.9 eV.", "Light of 589 nm lies above the direct gap, so the index there is the real part of a complex one, which we haven't tested and which can change fast with the wavelength. The mean index rises by 0.0099 from 656 to 486 nm, for an Abbe number of 48.0, which doesn't count, since the crystal absorbs at or near those wavelengths.", "Sunlight (AM1.5G) offers 26.6 mA/cm² above the band gap of 1.57 eV, of which a film 500 nm thick on a mirror, with no reflection at its front, absorbs 5.6. With only the radiative loss of a perfect absorber with that gap, a film's efficiency would be 6.3%.", "The remaining notes are on the crystal's structure and ground state.", "The magnetic order is undecided, since the lowest states are too close to rank with confidence."]}, "run_times": {"this_property": ["HSE06 single point with band energies, 2 runs (10 atoms, 50 k-points, bands at 2 k-points, spin-polarised): 1.8 to 5.0 min each on 16 vCPUs.", "PBEsol+U single point, 2 runs (10 atoms, 16 k-points, spin-polarised): 8 to 53 s each on 4 vCPUs (Intel Xeon).", "PBEsol+U search for the lowest filling of the orbitals (10 atoms, 16 k-points, spin-polarised, light settings): 57 s on 4 vCPUs (Intel Xeon).", "r²SCAN+U single point with independent-particle optics, 2 runs (10 atoms, 6×6×6 k-mesh, spin-polarised): 43 s (1 k-point for the optics, 27 empty bands) and 4.7 min (53 empty bands, k·p interpolation between the k-points) on 16 vCPUs (Intel Xeon).", "Together these used 3.4 vCPU-hours."]}}